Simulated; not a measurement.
{"material": "P4₁2₁2 Ti₅Si₄(001) on P-62m Pd₂Si(10-10)", "family": "joints between two conductors", "design": {"substrate": "Pd2Si", "film": "Ti5Si4", "fit": 1}, "method": "One abrupt interface between two stoichiometric slabs in vacuum, at 0 K, with the film strained to the substrate. Indices are on the axes of each space group's standard setting. Each crystal was relaxed beforehand in r²SCAN+rVV10 in VASP. The learned potential PET-MAD ranked its faces and endings, and with D3 chose the arrangement, and but for magnetic metals and some other magnets set the film's thinning and inner displacements and each slab's far face, which DFT holds as they are. r²SCAN+rVV10 in our DFT code (PAW, 480 eV, dipole correction) relaxed up to 6 Å on each side of the interface, and the same atoms of each slab alone, for up to three pairs of endings. The values are those of the pair with the highest work of separation less the cost of its two cuts, which is the potential's less what the bare slabs gain in DFT.", "check_against_measurements": {"summary": "The works were compared with published values for 30 pairs. The 6 pairs of solid elements, whose values rest on estimated surface energies, were 0.27 J/m² off (root mean square), but the 24 of a metal on a carbide, nitride or boride, mostly measured as liquid drops and then raised by 28% (the median by which the solid metals' calculated surface energies exceed their liquids' measured surface tensions), were 1.3 J/m² too high on average, and their differences hardly beat predicting none (1.15 against 1.26 J/m²). The work functions of 41 faces, nearly all of elements, were 0.31 eV off, and 0.11 eV too low on average. Works between other compounds, and the distance, are unchecked. About a fifth of the library was added after this comparison: most of its magnets, ordered alloys and semimetals, every crystal of over 24 atoms, and those with Pr, Nd or a noble gas.", "properties": {"work of separation": {"bar": "missed, with an error in a change of 1.18 J/m², against a bar of 0.45 and 1.44 for predicting no change", "least_change_taken_as_resolved": "1.45 J/m²"}, "contact potential": {"bar": "missed, with an error in a change of 0.41 eV, against a bar of 0.30 and 0.82 for predicting no change", "least_change_taken_as_resolved": "0.45 eV"}}}, "warnings": ["Only those faces of Ti₅Si₄ that have small cells were tried, so it may have one of lower energy.", "Nothing tests how far the two crystals would react in time, or whether this interface could be grown. Other faces, endings or oxygen contents can give very different values."], "caution": "Some of these results are doubtful; see the notes after them.", "substrate": {"formula": "Pd2Si", "space_group": "P-62m", "lattice_lengths_A": [6.466, 6.466, 3.492], "face": "(10-10)", "cells_in_the_ending": 1, "outer_planes_before_relaxing": "Pd, Si at 0.4 Å, Pd at 0.7 Å, Pd at 1.9 Å", "on_the_relaxed_bare_face": "each element's outermost atom lies at a depth of 0.0 Å for Pd and 0.3 Å for Si", "bare_work_function_eV": 4.79}, "film": {"formula": "Ti5Si4", "space_group": "P4_12_12", "lattice_lengths_A": [6.679, 6.679, 12.144], "face": "(001)", "cells_in_the_ending": 1, "outer_planes_before_relaxing": "Ti, Ti at 0.4 Å, Si₂ at 0.9 Å, Ti₂ at 1.5 Å", "on_the_relaxed_bare_face": "each element's outermost atom lies at a depth of 0.0 Å for Ti and 0.4 Å for Si", "note": "The lattice lengths are the unstrained crystal's, and the bare levels the strained film's.", "bare_work_function_eV": 3.61}, "fit": "1 cell of Ti₅Si₄(001) on 2 of Pd₂Si(10-10), with [010] along [1-210], in 45.2 Å² and 90 atoms; the film is strained by +4.6% and −3.2% in the plane and −0.2% along its normal", "values": {"work_of_separation_J_per_m2": 3.54, "shortest_distance_across_A": 2.36, "contact_potential_eV": -1.19}, "standard_errors": {"work_of_separation_J_per_m2": 0.11, "contact_potential_eV": 0.02, "shortest_distance_across_A": 0.02}, "definitions": {"work_of_separation_J_per_m2": "The energy to part the interface into two relaxed slabs, with the film still strained.", "shortest_distance_across_A": "The shortest distance between an atom of the substrate and one of the film.", "contact_potential_eV": "The film's work function less the substrate's, on the bare faces that join.", "standard_errors": "Rough allowances for tied endings, a field in a slab, charge in r²SCAN's bands or a semimetal's gap on the k-mesh. They aren't statistical, and leave out the method's own error."}, "search": ["the learned potential PET-MAD, with D3's dispersion, relaxed 126 placings of 9 pairs of endings, and has a work of separation of 3.94 J/m² for this one", "Pd₂Si ends, before relaxing and in one cell of its face, in Pd, Si at 0.4 Å, Pd at 0.7 Å, Pd at 1.9 Å", "Ti₅Si₄ ends, before relaxing and in one cell of its face, in Ti, Ti at 0.4 Å, Si₂ at 0.9 Å, Ti₂ at 1.5 Å", "Ti₅Si₄ is chiral, and the search may have laid it in either hand"], "other_endings": ["in the same DFT with Pd₂Si ending in Pd, Si at 0.3 Å, Pd at 0.7 Å, Pd₂Si at 2.2 Å, which ranks 0.08 J/m² behind: contact potential −1.15 eV and work of separation 3.33 J/m², with a bare work function of 4.76 eV for Pd₂Si and Si–Pd nearest across (its joined cell's furthest atom, of Pd, moved 0.41 Å)", "in the same DFT with Ti₅Si₄ ending in Si, Ti at 0.4 Å, Ti at 0.8 Å, Ti at 1.2 Å (the cut goes through a plane of Si₂, and leaves it partly filled, with Si), which ranks 0.17 J/m² behind: contact potential −0.77 eV and work of separation 3.50 J/m², with a bare work function of 4.03 eV for Ti₅Si₄ and Si–Pd nearest across (its joined cell's furthest atom, of Si, moved 1.41 Å; less sure, for a rearranged joined cell and a rearranged bare slab)", "another pair of endings ties with the first, in this ranking or in the potential's alone, so its values could have come first"], "bonding": "shortest distance across 2.36 Å (Si–Si, the film's atom first); contacts within 1.17 times their covalent radii and 0.7 Å of both atoms' shortest: Si–Si 2.2 per nm² at 2.36 Å, Si–Pd 11.1 per nm² at 2.41–2.64 Å, Ti–Si 8.9 per nm² at 2.47–2.87 Å, Ti–Pd 24.4 per nm² at 2.73–3.22 Å", "structure": {"cell_A": [[0.0, 6.466, 0.0], [-6.983, 0.0, 0.0], [0.0, 0.0, 40.96]], "symbols": "Pd Pd Si Pd Si Pd Pd Si Pd Pd Pd Si Pd Si Pd Pd Si Pd Pd Pd Si Pd Si Pd Pd Si Pd Pd Pd Si Pd Si Pd Pd Si Pd Pd Pd Si Pd Si Pd Pd Si Pd Pd Pd Si Pd Si Pd Pd Si Pd Ti Si Si Ti Ti Si Si Ti Ti Ti Si Si Ti Ti Si Si Ti Ti Ti Si Si Ti Ti Si Si Ti Ti Ti Si Si Ti Ti Si Si Ti Ti", "substrate_atoms": 54, "positions_from_the_learned_potential_A": [[-3.49, 5.9, 7.0], [-1.75, 1.71, 6.68], [-3.49, 3.35, 6.74], [-1.75, 4.13, 8.18], [-1.74, 0.09, 8.51], [-3.49, 2.02, 8.92], [-3.49, 5.16, 10.11], [-1.74, 3.24, 10.43], [-1.75, 0.84, 10.78], [-3.49, 2.54, 12.27], [-1.75, 4.75, 12.27], [-3.49, 0.0, 12.27], [-1.75, 0.86, 13.75], [-1.75, 3.23, 14.14], [-3.49, 5.19, 14.47], [-3.49, 1.96, 15.67], [-1.75, 6.47, 16.0], [-1.75, 4.09, 16.39], [-3.57, 5.76, 17.95], [-1.76, 1.53, 17.8], [-3.53, 3.27, 17.92], [-1.64, 4.14, 19.21], [-1.69, 0.04, 19.69], [-3.34, 1.88, 20.02], [-3.42, 5.41, 20.99], [-1.91, 3.48, 21.41], [-2.29, 0.79, 22.91], [-6.98, 5.9, 7.0], [-5.24, 1.71, 6.68], [-6.98, 3.35, 6.74], [-5.24, 4.13, 8.18], [-5.24, 0.09, 8.51], [-0.0, 2.02, 8.92], [-6.98, 5.16, 10.11], [-5.23, 3.24, 10.43], [-5.24, 0.84, 10.78], [0.0, 2.54, 12.27], [-5.24, 4.75, 12.27], [0.0, 0.0, 12.27], [-5.24, 0.86, 13.75], [-5.24, 3.23, 14.14], [0.0, 5.19, 14.47], [0.0, 1.96, 15.67], [-5.24, 6.47, 16.0], [-5.24, 4.09, 16.39], [-6.93, 5.8, 17.8], [-5.23, 1.54, 17.9], [-6.95, 3.19, 17.84], [-5.41, 3.99, 19.6], [-5.4, 6.39, 19.69], [-0.21, 1.84, 20.12], [-0.35, 5.53, 21.49], [-4.44, 3.15, 21.78], [-5.24, 0.89, 21.82], [-2.23, 0.86, 34.19], [-0.37, 5.51, 34.28], [-4.14, 2.59, 33.89], [-5.82, 0.83, 33.45], [-2.23, 4.08, 33.38], [-3.73, 5.95, 32.75], [-0.78, 2.18, 32.66], [-5.78, 4.06, 32.4], [-1.05, 6.18, 31.87], [-3.26, 1.81, 31.43], [-5.44, 6.33, 31.12], [-1.26, 3.75, 30.95], [-3.27, 5.08, 30.4], [-6.77, 1.81, 30.33], [-4.77, 3.17, 29.83], [-1.91, 0.54, 29.62], [-6.8, 5.06, 29.25], [-4.53, 0.73, 28.87], [-2.29, 2.85, 28.47], [-4.34, 4.78, 28.09], [-0.21, 0.9, 27.92], [-5.7, 2.78, 27.39], [-2.28, 6.01, 27.33], [-0.79, 4.14, 26.78], [-3.64, 1.56, 26.63], [-5.7, 6.08, 26.21], [-3.45, 3.96, 25.82], [-1.11, 1.81, 25.46], [-6.12, 3.75, 25.07], [-3.23, 6.38, 25.01], [-1.2, 5.03, 24.35], [-4.73, 1.87, 24.29], [-6.76, 0.44, 23.63], [-2.59, 3.09, 23.62], [-4.75, 5.1, 23.41], [-6.91, 2.89, 22.77]], "relaxed_positions_A": [[-3.49, 5.9, 7.0], [-1.75, 1.71, 6.68], [-3.49, 3.35, 6.74], [-1.75, 4.13, 8.18], [-1.74, 0.09, 8.51], [-3.49, 2.02, 8.92], [-3.49, 5.16, 10.11], [-1.74, 3.24, 10.43], [-1.75, 0.84, 10.78], [-3.49, 2.54, 12.27], [-1.75, 4.75, 12.27], [-3.49, 0.0, 12.27], [-1.75, 0.86, 13.75], [-1.75, 3.23, 14.14], [-3.49, 5.19, 14.47], [-3.49, 1.96, 15.67], [-1.75, 6.47, 16.0], [-1.75, 4.09, 16.39], [-3.58, 5.74, 17.96], [-1.76, 1.52, 17.81], [-3.52, 3.26, 17.92], [-1.64, 4.12, 19.24], [-1.71, 0.01, 19.7], [-3.32, 1.88, 20.06], [-3.42, 5.39, 21.06], [-1.88, 3.53, 21.45], [-2.29, 0.79, 22.92], [-6.98, 5.9, 7.0], [-5.24, 1.71, 6.68], [-6.98, 3.35, 6.74], [-5.24, 4.13, 8.18], [-5.24, 0.09, 8.51], [-0.0, 2.02, 8.92], [-6.98, 5.16, 10.11], [-5.23, 3.24, 10.43], [-5.24, 0.84, 10.78], [0.0, 2.54, 12.27], [-5.24, 4.75, 12.27], [0.0, 0.0, 12.27], [-5.24, 0.86, 13.75], [-5.24, 3.23, 14.14], [0.0, 5.19, 14.47], [0.0, 1.96, 15.67], [-5.24, 6.47, 16.0], [-5.24, 4.09, 16.39], [-6.91, 5.79, 17.8], [-5.22, 1.55, 17.92], [-6.95, 3.19, 17.84], [-5.41, 4.0, 19.6], [-5.37, 6.39, 19.71], [-0.21, 1.81, 20.14], [-0.35, 5.52, 21.53], [-4.42, 3.16, 21.8], [-5.23, 0.9, 21.83], [-2.25, 0.85, 34.23], [-0.38, 5.5, 34.33], [-4.15, 2.58, 33.94], [-5.83, 0.82, 33.49], [-2.25, 4.08, 33.43], [-3.75, 5.94, 32.8], [-0.79, 2.17, 32.71], [-5.79, 4.05, 32.45], [-1.07, 6.17, 31.92], [-3.28, 1.8, 31.48], [-5.45, 6.32, 31.17], [-1.28, 3.74, 31.0], [-3.29, 5.07, 30.44], [-6.79, 1.81, 30.37], [-4.79, 3.16, 29.87], [-1.93, 0.54, 29.66], [-6.82, 5.05, 29.3], [-4.55, 0.72, 28.92], [-2.31, 2.84, 28.52], [-4.36, 4.77, 28.13], [-0.23, 0.89, 27.96], [-5.73, 2.77, 27.42], [-2.29, 6.0, 27.37], [-0.82, 4.11, 26.8], [-3.66, 1.54, 26.67], [-5.72, 6.08, 26.24], [-3.47, 3.95, 25.86], [-1.13, 1.78, 25.49], [-6.14, 3.74, 25.12], [-3.25, 6.37, 25.02], [-1.23, 5.03, 24.34], [-4.73, 1.86, 24.34], [-6.76, 0.44, 23.64], [-2.6, 3.07, 23.65], [-4.78, 5.08, 23.44], [-6.89, 2.88, 22.79]], "largest_force_eV_per_A": 0.02}, "notes_on_the_results": {"warnings": ["The crystals have begun to react or mix, and the values include that. These atoms have lost at least half of their shortest bonds to their own crystal, and are bonded to the other: 1 Pd of Pd₂Si (from Si to Si).", "Alone, the slab of Pd₂Si has rearranged, moving an atom of Si by 1.8 Å. Its bare levels are that slab's, and the work is measured against it."]}, "run_times": ["structure search with the learned potential PET-MAD and D3 (90 atoms): 333 s on 16 vCPUs (AMD EPYC).", "r²SCAN+rVV10 relaxation of a slab in our DFT code, 7 runs (36 to 90 atoms): 28 to 461 s each on 16 vCPUs (AMD EPYC, Intel Xeon).", "r²SCAN+rVV10 single point of a slab in our DFT code, 7 runs (36 to 90 atoms): 35 to 325 s each on 16 vCPUs (AMD EPYC, Intel Xeon)."]}